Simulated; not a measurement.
{"what": "The passage of one Fe atom through graphene with a four-atom hole (one C and its three neighbours) whose 6 rim atoms each carry one H.", "series": ["Metals through graphene with a four-atom hole (one C and its three neighbours) whose 6 rim atoms each carry one H (the metal changes)", "Fe through openings in graphene (the opening changes)"], "method": "Plane-wave PAW DFT in our DFT code, with a smooth cutoff about 510 eV, Gaussian smearing of 0.05 eV, a dipole correction and a search for lower electronic states at each minimum and top. Structures, and every value that names no other method, are from r²SCAN+rVV10 on a shifted 2×2 k-mesh, at its own lattice constant. The values of HSE06+rVV10, rev-vdW-DF2, RPBE are single points at those structures, and not their own minima or saddles. HSE06's rVV10 has our DFT code's own fitted damping. RPBE has no dispersion. Each value under energies includes the change that r²SCAN+rVV10 gave on a shifted 4×4 k-mesh. The periodic cell is neutral, with one guest, and the sheet free-standing, with no substrate, metal film or field. Energies are static, with no zero-point or thermal terms, and with collinear spin and no spin–orbit coupling.", "search": "The learned potential PET-MAD-S 1.6 proposed the structures: it dropped the atom on up to ten spots of each face (or of one, where they're alike) and put it at 16 random places in the sheet, all within 3.0 Å of the defect's middle, and relaxed 4 ways through, of which 1 had its minima relaxed in DFT. The minima and tops given here were then relaxed in r²SCAN+rVV10, with every atom free and the cell fixed, the tops by a climbing elastic band. The atom was also dropped into the widest channel in r²SCAN+rVV10 itself. The path is the lowest over all those hops, which may be joined through copies by symmetry. Hops that looked far lower than the highest weren't climbed. No path was tried on which the atom stays behind in place of one of the sheet's, so a lower route may exist. Bands were split at their relaxed dips, which then count as stops.", "lab_check": "The barriers are unchecked, as we found no measured one for a metal's passage through a known opening. Against related measurements, mostly on supported sheets or bulk crystals, r²SCAN+rVV10 missed two of our marks. Taking a top under the free atom's energy plus 0.3 eV as passable, it gave 4 of 5 reported outcomes (3 of them inferred with DFT's help), but not the only one that was blocked, Au at bilayer silica. For K on graphene it gave a binding 46% (0.46 eV) stronger, and a height just over 7% lower, than those on graphite, against marks of 25% and 7%. It met our marks on 6 bond lengths in graphene's holes (1.2% off on average; 4 are EXAFS fits of N-doped carbon powders) and on adatoms' sites and magnetism (5 of 6 right, but not Co's site).", "known_errors": "The search can miss a lower path or minimum. A second one, with other random starts and twice the effort, moved 5 of 58 random cases' barriers by over 0.1 eV: one down by 0.4 eV (53%), and four up by 8 to 14%. Another learned potential led DFT to a barrier over 0.1 eV lower in 2 of 27 (by 4 to 5%), and to such a deeper minimum in 1 of 28 (by 7% of its binding). Cells about twice as large moved 10 barriers by 0.05 eV on average (1.5% of their mean, but 45% of the smallest), and their binding energies by up to 7%, though the cases that depend most on the k-mesh weren't among them. In 4 cases VASP, on the same structures, differed by up to 0.02 eV in the barrier (at most 8%) and up to 0.13 eV in the binding energy (29% of that one).", "definitions": "A minimum counts if the guest has pulled none of the sheet's atoms from its place and lies within 3.8 Å of the defect's axis, or else only where no other was found. A landing is the lowest such one that an atom dropped from that side relaxed into, which can lie within the sheet, or at which the proposed paths stopped at over 0.5 Å from the middle on that side, if the way from there has the same top. A barrier is the path's top over that landing, so it leaves out the energy to get away again afterwards. The binding energy is the free atom's and the empty sheet's, less that of the deepest minimum that counts, which needn't lie on the path. A height is over the sheet's middle plane, as that lies about the atom. The solid metal is bcc Fe.", "empty_sheet": {"cell": "C68H6", "unstrained_lattice_constant_A": 2.455, "faces_are_alike": true, "widest_straight_channel_radius_to_the_nuclei_A": 1.66, "buckling_A": 1.85, "cell_moment_muB": {"r²SCAN+rVV10": 2.0, "HSE06+rVV10": 2.0, "rev-vdW-DF2": 2.0, "RPBE": 2.0}, "work_function_of_the_upper_face_eV": 4.23, "about": "This is the lowest form that was found from starts near the plain cut. One whose atoms have hopped to other sites could be lower.", "largest_move_as_the_opening_relaxed_A": 1.59}, "free_atom_moment_muB": {"r²SCAN+rVV10": 4.0, "HSE06+rVV10": 4.0, "rev-vdW-DF2": 4.0, "RPBE": 4.0}, "outcome": "In r²SCAN+rVV10 the opening holds the atom 1.2 eV more tightly than the perfect sheet does, so getting away costs more than passing.", "energies": {"barrier_from_above_eV": {"r²SCAN+rVV10": 0.68, "HSE06+rVV10": 0.88, "rev-vdW-DF2": 0.61, "RPBE": 0.65}, "binding_energy_eV": {"r²SCAN+rVV10": 1.82, "HSE06+rVV10": 1.37, "rev-vdW-DF2": 2.01, "RPBE": 1.38}, "top_over_the_free_atom_eV": {"r²SCAN+rVV10": -1.13, "HSE06+rVV10": -0.49, "rev-vdW-DF2": -1.4, "RPBE": -0.73}, "deepest_minimum_over_the_solid_metal_eV": {"r²SCAN+rVV10": 3.07}, "top_over_the_solid_metal_eV": {"r²SCAN+rVV10": 3.75}, "deepest_minimum_over_an_adatom_on_the_perfect_sheet_eV": {"r²SCAN+rVV10": -1.16, "HSE06+rVV10": -1.23, "rev-vdW-DF2": -1.46, "RPBE": -1.4}, "top_over_an_adatom_on_the_perfect_sheet_eV": {"r²SCAN+rVV10": -0.47, "HSE06+rVV10": -0.36, "rev-vdW-DF2": -0.86, "RPBE": -0.75}}, "agreement": {"barrier_from_above": "The 4 functionals span 0.27 eV (40% of r²SCAN+rVV10's value), and agree on the sign.", "binding_energy": "The 4 functionals span 0.64 eV (35% of r²SCAN+rVV10's value), and agree on the sign.", "top_over_the_free_atom": "The 4 functionals span 0.91 eV (81% of r²SCAN+rVV10's value), and agree on the sign."}, "rates": {"about": "log₁₀ of the passages a second of an atom at the upper landing, by Arrhenius's law with an assumed, and not calculated, attempt frequency of 10¹³ per second. It leaves out getting away on the far side, and the atom's leaving by easier ways.", "at_100_C": {"r²SCAN+rVV10": 3.8, "HSE06+rVV10": 1.1, "rev-vdW-DF2": 4.8, "RPBE": 4.2, "spread_in_decades": 3.6}, "at_400_C": {"r²SCAN+rVV10": 7.9, "HSE06+rVV10": 6.4, "rev-vdW-DF2": 8.4, "RPBE": 8.1, "spread_in_decades": 2.0}}, "landing_from_above": {"height_A": 1.2, "nearest_neighbours_A": {"C": [2.0, 2.0, 2.15, 2.15]}, "guest_hirshfeld_moment_muB": 2.81, "guest_bader_charge_e": 0.78, "largest_move_of_a_sheet_atom_A": 1.89, "cell_moment_muB": {"r²SCAN+rVV10": 2.0, "HSE06+rVV10": 4.0, "rev-vdW-DF2": 2.01, "RPBE": 2.0}, "about_the_moments": "On so coarse a k-mesh a hybrid can give a sheet with little or no gap a false moment.", "work_function_of_the_upper_face_eV": 3.96}, "top_of_the_path": {"height_A": 0.45, "nearest_neighbours_A": {"H": [1.91], "C": [1.93, 2.15, 2.18]}, "guest_hirshfeld_moment_muB": 2.41, "guest_bader_charge_e": 0.77, "largest_move_of_a_sheet_atom_A": 1.27, "cell_moment_muB": {"r²SCAN+rVV10": 2.0, "HSE06+rVV10": 2.0, "rev-vdW-DF2": 2.0, "RPBE": 2.0}, "work_function_of_the_upper_face_eV": 4.11, "energy_of_bending_the_sheet_alone_eV": 1.16}, "path": {"about": "From above to below, in r²SCAN+rVV10, without the finer mesh. Energies count from the landing from above, and the images' include the smearing's entropy.", "steps": [{"minimum_eV": 0.0, "height_A": 1.2, "nearest_neighbours_A": {"C": [2.0, 2.0, 2.15, 2.15]}}, {"hop": "climbed", "top_eV": 0.68, "images_height_A": [1.2, 1.02, 0.75, 0.45, 0.06, -0.02], "images_eV": [0.0, 0.29, 0.37, 0.68, 0.56, 0.54], "images_cell_moment_muB": [2.0, 2.0, 2.0, 2.0, 2.0, 2.0]}, {"minimum_eV": 0.54, "height_A": -0.02, "nearest_neighbours_A": {"C": [1.93, 1.93]}}, {"hop": "a copy of another by symmetry", "top_eV": 0.68, "images_height_A": [0.02, -0.06, -0.45, -0.75, -1.02, -1.2], "images_eV": [0.54, 0.56, 0.68, 0.37, 0.29, 0.0], "images_cell_moment_muB": [2.0, 2.0, 2.0, 2.0, 2.0, 2.0]}, {"minimum_eV": 0.0, "height_A": -1.2, "nearest_neighbours_A": {"C": [2.0, 2.0, 2.15, 2.15]}}], "crosses_this_far_from_the_axis_A": 0.9, "higher_paths_tops_eV": [1.02]}, "structures": {"about": "Cartesian positions in Å, from r²SCAN+rVV10, of the guest and of 24 of the sheet's atoms about its way.", "cell": [[14.728, 0.0, 0.0], [-7.364, 12.755, 0.0], [0.0, 0.0, 14.0]], "empty": ["C -1.37 2.21 0.92", "C -1.26 3.55 0.54", "C 1.23 -2.29 -0.92", "C 2.45 -2.87 -0.54", "C 2.52 0.05 -0.02", "C 3.68 -0.70 -0.20", "C 1.30 2.16 0.02", "C 2.51 1.45 0.00", "C 1.24 3.54 0.20", "C 3.68 -2.13 -0.35", "C -3.67 -0.69 0.25", "C -3.65 -2.11 0.00", "C -2.43 -2.83 -0.25", "C -2.55 0.05 0.67", "C -2.54 1.46 0.68", "C 0.00 -4.30 -0.33", "C -1.23 -2.23 -0.67", "C -0.01 -2.93 -0.68", "H -1.23 -1.19 -0.97", "H -1.65 -0.47 0.97", "H -0.54 1.70 1.38", "H 0.41 1.59 -0.18", "H 1.58 -0.44 0.17", "H 1.20 -1.31 -1.38"], "landing_from_above": ["Fe 1.98 -1.15 0.61", "C -1.31 2.17 0.71", "C -1.24 3.53 0.38", "C 1.16 -2.26 -0.83", "C 2.45 -2.88 -0.57", "C 2.54 0.13 -0.82", "C 3.72 -0.68 -0.57", "C 1.33 2.23 -0.48", "C 2.52 1.53 -0.47", "C 1.24 3.56 -0.04", "C 3.69 -2.13 -0.56", "C -3.68 -0.70 0.37", "C -3.67 -2.12 0.17", "C -2.46 -2.85 -0.05", "C -2.53 0.04 0.70", "C -2.50 1.45 0.64", "C -0.02 -4.30 -0.11", "C -1.27 -2.27 -0.50", "C -0.06 -2.95 -0.48", "H -1.27 -1.24 -0.84", "H -1.62 -0.47 0.97", "H -0.41 1.64 0.98", "H 0.44 1.72 -0.83", "H 1.90 -0.11 -1.66", "H 1.05 -1.59 -1.66"], "top_of_the_path": ["Fe -0.21 -0.95 0.11", "C -1.29 2.18 0.71", "C -1.22 3.55 0.40", "C 1.16 -2.28 -0.89", "C 2.44 -2.85 -0.50", "C 2.55 0.15 -0.61", "C 3.68 -0.66 -0.42", "C 1.34 2.25 -0.40", "C 2.53 1.52 -0.35", "C 1.25 3.57 0.01", "C 3.66 -2.11 -0.42", "C -3.64 -0.71 0.23", "C -3.67 -2.13 0.04", "C -2.48 -2.87 -0.20", "C -2.46 0.01 0.56", "C -2.46 1.44 0.55", "C -0.02 -4.31 -0.16", "C -1.30 -2.29 -0.76", "C -0.05 -2.99 -0.65", "H -1.42 -1.51 -1.54", "H -1.69 -0.47 1.21", "H -0.40 1.66 1.02", "H 0.45 1.73 -0.75", "H 1.65 -0.21 -1.07", "H 1.16 -1.65 -1.78"]}, "run_times": ["relaxation with r²SCAN+rVV10 in our DFT code (2 atoms): 4 s on 8 vCPUs (AMD EPYC).", "starting structures, relaxed by the learned potential PET-MAD-S 1.6 (74 atoms): 132 s on 4 vCPUs (AMD EPYC).", "r²SCAN+rVV10 relaxations in our DFT code, with searches for lower electronic states, 24 runs (74 to 75 atoms): 183 to 984 s each on 16 vCPUs (AMD EPYC, Intel Xeon).", "a search for resting places and paths, by the learned potential PET-MAD-S 1.6 (75 atoms): 1,508 s on 8 vCPUs (Intel Xeon).", "r²SCAN+rVV10 climbing elastic band in our DFT code, with a search for lower electronic states at its top, 4 runs (75 atoms): 1,004 to 2,031 s each on 16 vCPUs (AMD EPYC).", "single points in our DFT code, with searches for lower electronic states, by r²SCAN+rVV10, rev-vdW-DF2, RPBE, 4 runs (1 to 75 atoms): 343 to 436 s each on 16 vCPUs (AMD EPYC).", "HSE06+rVV10 single point in our DFT code, started from r²SCAN+rVV10's, with searches for lower electronic states, 3 runs (1 to 75 atoms): 28 to 47 s each on one H200.", "HSE06+rVV10 single point in our DFT code, started from r²SCAN+rVV10's, with searches for lower electronic states (75 atoms): 38 s on one H100.", "single points in our DFT code, with searches for lower electronic states, by r²SCAN+rVV10 (74 atoms): 140 s on 16 vCPUs (AMD EPYC).", "r²SCAN+rVV10 relaxation of the solid metal in our DFT code (1 atoms): 9 s on 8 vCPUs (AMD EPYC)."]}